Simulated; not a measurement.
{"formula": "LaRhO3", "space_group": "Pnma", "property": "the paramagnet's gap, local moments and mass enhancement, from its d electrons' repulsion", "method": {"name": "DFT+DMFT, starting from the crystal as relaxed in r²SCAN", "program": "w2dynamics 1.1.5; Quantum ESPRESSO 7.5; TRIQS 4.0.2", "settings": {"double_counting": "following", "kelvin": 600, "anion_u": true}, "run_in": "r²SCAN+DMFT at 600 K", "by_quantity": ["band gap: r²SCAN+DMFT at 600 K, paramagnetic"], "in_general": "Dynamical mean-field theory solves open d shells' density–density repulsion by quantum Monte Carlo, without magnetic order, spin–orbit coupling or correlations between atoms. It starts from DFT, with a fixed U lowering anions' p levels. U is from linear response (±0.5 eV), and J 70% of the atom's. Gaps are mostly within 1 eV of measurement (Fe₂O₃'s is nearly doubled), γ within about threefold. Some Mott insulators stay metallic. Its bands are r²SCAN's, or PBEsol's if that loop fails, lets a d count run away or loses a high spin. In our tests its gaps on r²SCAN's and PBEsol's bands differed by up to about 0.8 eV, either way. On r²SCAN's its γ was lower in 9 of 10 metals, typically by 15%, and so further below measurement in 8. On r²SCAN's bands over a third of the high-spin oxides of Mn, Fe and Co didn't settle, and so got no values. On PBEsol's, the fluoride MnF₂'s gap is 2 to 4 eV too narrow. Quantum ESPRESSO gives the bands and U. TRIQS gives the orbitals and lattice sums, and w2dynamics the Monte Carlo, which TRIQS repeats. Our own scripts run the loop, fit the self-energy, and derive gaps, masses and γ.", "caveats": ["A broad band may give none, though it holds many states. The gap is found from a self-energy that is continued from imaginary frequencies, so gaps that differ by under about 0.4 eV may differ only by noise.", "Hund's coupling, the double counting and the use of a U on anions were chosen here to suit measured gaps, masses and heat capacities, perhaps including this crystal's."]}, "structure": {"cell": {"a": 5.751, "b": 7.904, "c": 5.516}, "sites": [["La", "4c", 0.0616, 0.25, 0.4843], ["Rh", "4a", 0, 0, 0], ["O", "4c", 0.4759, 0.25, 0.5966], ["O", "8d", 0.2004, 0.5493, 0.6951]], "relaxed_in": "r²SCAN", "starting_structure": "a measured one from the Crystallography Open Database"}, "values": {"paramagnet's_state_by_DMFT_(insulator_semimetal_bad_metal_damped_metal_or_Fermi_liquid)": "insulator", "paramagnet's_gap_by_DMFT_in_eV": 2.0, "magnetic_ions'_share_of_the_states_at_the_poorer_edge_of_the_gap_by_DMFT_taken_as_0_if_there_is_no_gap_or_a_wide_band_sets_it_in_%": 0, "mass_enhancement_by_DMFT": null, "electronic_heat_capacity_coefficient_γ_by_DMFT_per_formula_unit_in_mJ/(mol_K²)": null, "paramagnet's_largest_lasting_local_moment_along_one_axis_by_DMFT_in_μB": 0, "largest_instantaneous_local_moment_along_one_axis_by_DMFT_in_μB": 1.02}, "notes_on_the_results": {"notes": ["The paramagnet is an insulator, with a gap of 2.0 eV, where the bands have a gap of 1.2 eV. In their nearest 0.5 eV, the main bodies of states are 70% Rh d on the filled side and 81% Rh d on the empty one. They begin 0.2 eV further apart than the gap's edges, so the few states that set it may be of another kind.", "Rh's d shell holds 7.15 electrons with its share of the bonds (7.24 in the bands), and that number fluctuates by ±0.81. Electrons in each orbital, lowest level first (x lies along a, and z at right angles to a and b): t₂g 1.97; t₂g 1.98; t₂g 1.98; eg (dxz) 0.61; eg 0.61.", "Rh's moment is 1.02 μB at any instant, as a root mean square along one axis, and 0.00 μB of that lasts rather than being screened. Its d states peak at about −5.9, −1.5 and +1.6 eV from the middle of the gap. Peaks that lie over 1 eV away are rough, and may merge. A broad band may give none, though it holds many states. The gap is found from a self-energy that is continued from imaginary frequencies, so gaps that differ by under about 0.4 eV may differ only by noise."], "on_the_method": {"caveats": ["In their nearest 0.5 eV, the main bodies of states are 70% Rh d on the filled side and 81% Rh d on the empty one. They begin 0.2 eV further apart than the gap's edges, so the few states that set it may be of another kind."]}}, "run_times": {"this_calculation": ["Quantum ESPRESSO, DFPT@PBEsol linear-response Hubbard U with its ground state (20 atoms, 1 perturbed atom, coarse k- and q-meshes): 14 min on 16 vCPUs (Intel Xeon)."]}}